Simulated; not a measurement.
{"formula": "Sr2Ti6O11N2", "space_group": "Cm", "property": "large polarons", "method": {"name": "r²SCAN, by Fröhlich's model and Feynman's solution of it, from the band masses, the Born charges and the vibrations at Γ", "program": "dft", "known_error": "In our tests on six simple semiconductors and halides, the electrons' coupling lay within 20% of the value that follows from measurements in five (listed by Devreese, arXiv:cond-mat/0004497) and was half of it in CuCl (whose measured phonon we took from memory), and holes, edges of d or f bands and compounds of Pb, Bi or Po weren't tested."}, "notes": ["Masses are in electron masses, at the polar phonons' energy from each band edge, and α is the Fröhlich coupling. The model leaves out short-range forces, which can trap a carrier whatever its α.", "Here k is in the reciprocal vectors of the cell that is given.", "The remaining notes are on the crystal's structure and ground state.", "The gap in r²SCAN is typically 20 to 30% too narrow, by our tests."], "values": {"electron_frohlich_coupling": 6.09, "electron_polaron_binding_meV": null, "electron_polaron_mass_m_e": null, "hole_frohlich_coupling": 5.72, "hole_polaron_binding_meV": null, "hole_polaron_mass_m_e": null, "mean_longitudinal_polar_phonon_meV": 74}, "structure": {"cell": {"a": 15.09, "b": 3.804, "c": 9.232, "beta": 97.84}, "sites": [["Sr", "2a", 0, 0, 0], ["Sr", "2a", 0.0973, 0, 0.5472], ["Ti", "2a", 0.306, 0, 0.9872], ["Ti", "2a", 0.3886, 0, 0.3228], ["Ti", "2a", 0.4341, 0, 0.6767], ["Ti", "2a", 0.6653, 0, 0.8557], ["Ti", "2a", 0.7186, 0, 0.2009], ["Ti", "2a", 0.7861, 0, 0.5291], ["O", "2a", 0.254, 0, 0.1914], ["O", "2a", 0.3078, 0, 0.5144], ["O", "2a", 0.3906, 0, 0.8605], ["O", "2a", 0.4324, 0, 0.154], ["O", "2a", 0.4827, 0, 0.468], ["O", "2a", 0.6211, 0, 0.0627], ["O", "2a", 0.6782, 0, 0.3776], ["O", "2a", 0.7126, 0, 0.6633], ["O", "2a", 0.7978, 0, 0.0189], ["O", "2a", 0.8502, 0, 0.3335], ["O", "2a", 0.9074, 0, 0.645], ["N", "2a", 0.1949, 0, 0.8733], ["N", "2a", 0.5496, 0, 0.7603]], "relaxed_in": "r²SCAN", "starting_structure": "a calculated one from the Materials Project"}, "ground_state": {"method": "r²SCAN", "program": "dft", "energy_above_hull_meV_per_atom": 41, "magnetic_order": "none"}, "notes_on_the_results": {"notes": ["ε∞ is 5.48 and ε₀ is 34.0, and 1/ε∞ − 1/ε₀, as a mean over directions, is 0.153. The longitudinal polar modes that screen most lie between 31 and 109 meV. One mean stands for them only roughly.", "Electrons, at the zone-boundary point k = (1, 0, −0.5): the conductivity mass is 4.1, and α uses ⟨√m⟩² = 7.5. Summed over the polar modes, α is 6.09, and with a mean phonon of 72 meV the length √(ħ/2mω) is 2.7 Å. The polaron is bound by 491 meV, and its mass is 110. With the band's anisotropy, the coupling adds to the polaron's mass, to first order, as α = 10.53 would in a round band. By direction and band, the masses run from about 1.4 to 160 or more, so one mass stands for them only roughly. The polaron's binding and mass count as no value, since so strongly coupled a carrier may well trap itself and hop, which a large polaron's model doesn't describe. Many carriers would lie further from the edge than the band was followed, so the conductivity mass and the polaron's mass are rough.", "Holes, at Γ: the conductivity mass is 8.2, and α uses ⟨√m⟩² = 6.8. Summed over the polar modes, α is 5.72, and with a mean phonon of 73 meV the length √(ħ/2mω) is 2.8 Å. The polaron is bound by 462 meV, and its mass is 73. With the band's anisotropy, the coupling adds to the polaron's mass, to first order, as α = 7.44 would in a round band. By direction and band, the masses run from about 2.3 to 25 or more, so one mass stands for them only roughly. The polaron's binding and mass count as no value, since so strongly coupled a carrier may well trap itself and hop, which a large polaron's model doesn't describe. Many carriers would lie further from the edge than the band was followed, so the conductivity mass and the polaron's mass are rough. Another valley at a point near k = (0, 0.32, 0), 0.12 eV further from the gap, is left out. At the zone-boundary point k = (1, 0, −0.5) the valence bands are within 0.04 eV of this edge, which a parabola with that conductivity mass wouldn't be, so the holes' values are rough.", "Each band within 0.12 eV of an edge is calculated out to 0.4 Å⁻¹ from it, and interpolated smoothly between the calculated directions. The conductivity mass is from the carriers' mean squared speed in those bands, by Boltzmann's weights. Their kT is set to two fifths of the phonons' energy, so that a parabolic band's current would be carried at that energy.", "For the coupling and the range of masses, a band is taken as a parabola in each direction, which understates α and the polaron's mass where it flattens further out. Where it doesn't reach the phonons' energy, the parabola is fitted where it comes nearest to that, and is rough. In the coupling, a split-off band counts by its Boltzmann factor at 300 K, or is left out if it's over 0.04 eV away and flat in some direction. A polaron's mass is the conductivity mass times the factor that Feynman's whole solution gives for the ellipsoid that best fits its band."]}, "run_times": {"this_property": ["r²SCAN DFPT Γ-point phonons, permittivity and Born charges with their ground state (21 atoms, 60 k-points, further k-points of its own for the field's response): 2.5 min on 16 vCPUs (Intel Xeon).", "r²SCAN single point with band energies, 2 runs (21 atoms, 40 k-points, bands at 105 k-points): 37 to 39 s each on 16 vCPUs (Intel Xeon).", "r²SCAN single point with band energies, 3 runs (21 atoms, 40 k-points): from 22 s (bands at 8 k-points) to 28 s (bands at 15 k-points) on 4 vCPUs (Intel Xeon), summing to 72 s.", "r²SCAN single point with band energies (21 atoms, 40 k-points, bands at 169 k-points): 3.6 min on 4 vCPUs (Intel Xeon).", "Together these used 79 vCPU-minutes."]}}